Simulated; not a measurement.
{"series": "Al on the Hf site of amorphous HfO₂ in a stack of amorphous HfO₂ on amorphous Al₂O₃, by its depth at interface 2, amorphous HfO₂ over amorphous Al₂O₃", "what_changes": "its depth, and with it the local bonds and strain, and the potential of any built-in field, which in a glass is an accident of this small cell", "about": "These values are gathered from the members' own records, and the series may have further members that aren't given here. A pair of members is compared in the methods that have both. The methods disagree on it if two put it in opposite orders, each by more than any stated margin, and it's otherwise too close to tell if one is within that margin. Signs are counted likewise. A percentage is null where the mean size is within the margin. Agreement between methods doesn't show that they're right.", "quantities": [{"quantity": "the level +1/0, in eV over the valence edge of amorphous HfO₂", "methods_and_checks": ["Plane-wave PAW DFT, with waves that fade out about a cutoff of 510 eV and end at 561, the one k-point (¼, ¼, ¼) and 0.01 eV of Gaussian smearing. The meta-GGA r²SCAN and the screened hybrid HSE06 each relaxed all the atoms, at a fixed lattice. Each cell is a periodic stack of 200 to 350 atoms or so, and a charge's images are corrected for in a model of layered dielectrics. Each charge has the lowest form that a search found near that site with the charge kept at the defect. Where a level lies outside the stack's gap, one of its charges is only metastable, and may lie several eV over a form that gives its carrier to the bands. A layer's band edges are calculated apart, in the same functional on a k-mesh, and lined up by the potential at its inner atoms. They are the bulk material's, and lack a thin layer's confinement, though a monolayer's are those of the lone sheet. A crystal's have r²SCAN's shift from spin–orbit coupling, which nothing else has, and a glass's lie in the tails of its bands. Against 10 measured levels of dangling bonds at Si and SiC under SiO₂, HSE06 was 0.58 eV off on average (28% of the gap). That failed our check, as it did no better between like cases than predicting no change. On Si its +1/0 levels were on average 0.31 eV too low (28%), and its 0/−1 levels 0.13 eV too high (12%). On SiC those of a C adatom over a second-layer C, which may not be the measured centre, were 2.01 eV too high (62%). Against 46 measured levels of main-group defects in bulk crystals, placed in the middle of such stacks' channels, HSE06 gave a value for 43, and was 0.13 eV off on average (7% of the gap). That missed our marks, but beat predicting no change between like cases. Against 24 measured levels of transition metals placed likewise, HSE06 was 0.18 eV off on average (13% of the gap). That passed our check. Against 9 measured levels in insulators, which are less surely assigned, HSE06 gave a value for 7, and was 0.54 eV off on average (8% of the insulator's calculated gap), mostly too low. That missed our marks, but beat predicting no change between like cases. Against 36 measured valence offsets at insulators, HSE06 was 0.73 eV off on average (36% of their size), mostly too low. That missed our marks, but beat predicting no change between like cases. HSE06's isotropic hyperfine couplings were a median of 22% from 9 measured ones. That missed our marks, but beat predicting no change between like cases."], "members": [{"member": "1.1 Å into the amorphous HfO₂ from interface 2, amorphous HfO₂ over amorphous Al₂O₃ (at Hf18, which was bonded to six O)", "note": "In HSE06 these two charges are never the lowest together. In HSE06 these atoms have left their sites in the clean stack, by up to 3.0 Å: in charge +1, O113. The energies and levels of such a charge include that rearrangement. In HSE06's charge +1 the stack's own anions have bonded to each other (O46–O120), which takes two holes. A level that makes such a bond may be the stack's own, and the search reaches it beside only some defects. In HSE06's charge +1 the atoms that have moved or rebonded reach nearly or right across the cell, so that form may need its own periodic images. A cell of twice the area gave no check of it.", "HSE06": 1.19, "HISS": 1.71, "TASK": -0.11, "r²SCAN": 0.16}, {"member": "2.2 Å into the amorphous HfO₂ from interface 2, amorphous HfO₂ over amorphous Al₂O₃ (at Hf35, which was bonded to six O)", "note": "In HSE06 these two charges are never the lowest together. In HSE06's charge +1 the stack's own anions have bonded to each other (O184–O222), which takes two holes. A level that makes such a bond may be the stack's own, and the search reaches it beside only some defects. A cell of twice the area moves HSE06's energy of charge 0 by +0.16 eV and −1 by +0.17 eV, so the values aren't converged to better than that. In HSE06's charge +1 the atoms that have moved or rebonded reach nearly or right across the cell, so that form may need its own periodic images. A cell of twice the area gave no check of it.", "HSE06": 1.74, "HISS": 2.19, "TASK": 0.38, "r²SCAN": 0.72}, {"member": "5.5 Å into the amorphous HfO₂ from interface 2, amorphous HfO₂ over amorphous Al₂O₃ (at Hf16, which was bonded to six O)", "note": "In HSE06 these two charges are never the lowest together. In HSE06's charge +1 the stack's own anions have bonded to each other (O59–O215), which takes two holes. A level that makes such a bond may be the stack's own, and the search reaches it beside only some defects.", "HSE06": 1.4, "HISS": 1.99, "TASK": 0.35}], "agreement": {"margin": 0.05, "HISS against HSE06": {"on_each_member's_sign": {"agree": 3, "disagree": 0}, "on_each_pair's_order": {"agree": 3, "disagree": 0}, "mean_difference": 0.52, "mean_absolute_difference_as_percent_of_the_mean_size": 36.0, "mean_absolute_difference_in_changes_between_members_as_percent_of_their_mean_size": 25.5}, "TASK against HSE06": {"on_each_member's_sign": {"agree": 2, "disagree": 1}, "on_each_pair's_order": {"agree": 2, "disagree": 0, "too_close_to_tell": 1}, "mean_difference": -1.24, "mean_absolute_difference_as_percent_of_the_mean_size": 85.7, "mean_absolute_difference_in_changes_between_members_as_percent_of_their_mean_size": 56.4}, "r²SCAN against HSE06": {"on_each_member's_sign": {"agree": 2, "disagree": 0}, "on_each_pair's_order": {"agree": 1, "disagree": 0}, "mean_difference": -1.02, "mean_absolute_difference_as_percent_of_the_mean_size": 70.0, "mean_absolute_difference_in_changes_between_members_as_percent_of_their_mean_size": 1.8}}}, {"quantity": "the level +1/−1, in eV over the valence edge of amorphous HfO₂", "methods_and_checks": ["Plane-wave PAW DFT, with waves that fade out about a cutoff of 510 eV and end at 561, the one k-point (¼, ¼, ¼) and 0.01 eV of Gaussian smearing. The meta-GGA r²SCAN and the screened hybrid HSE06 each relaxed all the atoms, at a fixed lattice. Each cell is a periodic stack of 200 to 350 atoms or so, and a charge's images are corrected for in a model of layered dielectrics. Each charge has the lowest form that a search found near that site with the charge kept at the defect. Where a level lies outside the stack's gap, one of its charges is only metastable, and may lie several eV over a form that gives its carrier to the bands. A layer's band edges are calculated apart, in the same functional on a k-mesh, and lined up by the potential at its inner atoms. They are the bulk material's, and lack a thin layer's confinement, though a monolayer's are those of the lone sheet. A crystal's have r²SCAN's shift from spin–orbit coupling, which nothing else has, and a glass's lie in the tails of its bands. Against 10 measured levels of dangling bonds at Si and SiC under SiO₂, HSE06 was 0.58 eV off on average (28% of the gap). That failed our check, as it did no better between like cases than predicting no change. On Si its +1/0 levels were on average 0.31 eV too low (28%), and its 0/−1 levels 0.13 eV too high (12%). On SiC those of a C adatom over a second-layer C, which may not be the measured centre, were 2.01 eV too high (62%). Against 46 measured levels of main-group defects in bulk crystals, placed in the middle of such stacks' channels, HSE06 gave a value for 43, and was 0.13 eV off on average (7% of the gap). That missed our marks, but beat predicting no change between like cases. Against 24 measured levels of transition metals placed likewise, HSE06 was 0.18 eV off on average (13% of the gap). That passed our check. Against 9 measured levels in insulators, which are less surely assigned, HSE06 gave a value for 7, and was 0.54 eV off on average (8% of the insulator's calculated gap), mostly too low. That missed our marks, but beat predicting no change between like cases. Against 36 measured valence offsets at insulators, HSE06 was 0.73 eV off on average (36% of their size), mostly too low. That missed our marks, but beat predicting no change between like cases. HSE06's isotropic hyperfine couplings were a median of 22% from 9 measured ones. That missed our marks, but beat predicting no change between like cases."], "members": [{"member": "1.1 Å into the amorphous HfO₂ from interface 2, amorphous HfO₂ over amorphous Al₂O₃ (at Hf18, which was bonded to six O)", "note": "In HSE06 these atoms have left their sites in the clean stack, by up to 3.0 Å: in charge +1, O113. The energies and levels of such a charge include that rearrangement. In HSE06's charge +1 the stack's own anions have bonded to each other (O46–O120), which takes two holes. A level that makes such a bond may be the stack's own, and the search reaches it beside only some defects. In HSE06's charge +1 the atoms that have moved or rebonded reach nearly or right across the cell, so that form may need its own periodic images. A cell of twice the area gave no check of it.", "HSE06": 1.12, "HISS": 1.62, "TASK": 0.15, "r²SCAN": 0.28}, {"member": "2.2 Å into the amorphous HfO₂ from interface 2, amorphous HfO₂ over amorphous Al₂O₃ (at Hf35, which was bonded to six O)", "note": "In HSE06's charge +1 the stack's own anions have bonded to each other (O184–O222), which takes two holes. A level that makes such a bond may be the stack's own, and the search reaches it beside only some defects. A cell of twice the area moves HSE06's energy of charge 0 by +0.16 eV and −1 by +0.17 eV, so the values aren't converged to better than that. In HSE06's charge +1 the atoms that have moved or rebonded reach nearly or right across the cell, so that form may need its own periodic images. A cell of twice the area gave no check of it.", "HSE06": 1.54, "HISS": 2.03, "TASK": 0.55, "r²SCAN": 0.69}, {"member": "5.5 Å into the amorphous HfO₂ from interface 2, amorphous HfO₂ over amorphous Al₂O₃ (at Hf16, which was bonded to six O)", "note": "In HSE06's charge +1 the stack's own anions have bonded to each other (O59–O215), which takes two holes. A level that makes such a bond may be the stack's own, and the search reaches it beside only some defects.", "HSE06": 1.11, "HISS": 1.6, "TASK": 0.19}], "agreement": {"margin": 0.05, "HISS against HSE06": {"on_each_member's_sign": {"agree": 3, "disagree": 0}, "on_each_pair's_order": {"agree": 2, "disagree": 0, "too_close_to_tell": 1}, "mean_difference": 0.493, "mean_absolute_difference_as_percent_of_the_mean_size": 39.3, "mean_absolute_difference_in_changes_between_members_as_percent_of_their_mean_size": 2.3}, "TASK against HSE06": {"on_each_member's_sign": {"agree": 3, "disagree": 0}, "on_each_pair's_order": {"agree": 2, "disagree": 0, "too_close_to_tell": 1}, "mean_difference": -0.96, "mean_absolute_difference_as_percent_of_the_mean_size": 76.4, "mean_absolute_difference_in_changes_between_members_as_percent_of_their_mean_size": 16.3}, "r²SCAN against HSE06": {"on_each_member's_sign": {"agree": 2, "disagree": 0}, "on_each_pair's_order": {"agree": 1, "disagree": 0}, "mean_difference": -0.845, "mean_absolute_difference_as_percent_of_the_mean_size": 63.5, "mean_absolute_difference_in_changes_between_members_as_percent_of_their_mean_size": 2.4}}}, {"quantity": "the level 0/−1, in eV over the valence edge of amorphous HfO₂", "methods_and_checks": ["Plane-wave PAW DFT, with waves that fade out about a cutoff of 510 eV and end at 561, the one k-point (¼, ¼, ¼) and 0.01 eV of Gaussian smearing. The meta-GGA r²SCAN and the screened hybrid HSE06 each relaxed all the atoms, at a fixed lattice. Each cell is a periodic stack of 200 to 350 atoms or so, and a charge's images are corrected for in a model of layered dielectrics. Each charge has the lowest form that a search found near that site with the charge kept at the defect. Where a level lies outside the stack's gap, one of its charges is only metastable, and may lie several eV over a form that gives its carrier to the bands. A layer's band edges are calculated apart, in the same functional on a k-mesh, and lined up by the potential at its inner atoms. They are the bulk material's, and lack a thin layer's confinement, though a monolayer's are those of the lone sheet. A crystal's have r²SCAN's shift from spin–orbit coupling, which nothing else has, and a glass's lie in the tails of its bands. Against 10 measured levels of dangling bonds at Si and SiC under SiO₂, HSE06 was 0.58 eV off on average (28% of the gap). That failed our check, as it did no better between like cases than predicting no change. On Si its +1/0 levels were on average 0.31 eV too low (28%), and its 0/−1 levels 0.13 eV too high (12%). On SiC those of a C adatom over a second-layer C, which may not be the measured centre, were 2.01 eV too high (62%). Against 46 measured levels of main-group defects in bulk crystals, placed in the middle of such stacks' channels, HSE06 gave a value for 43, and was 0.13 eV off on average (7% of the gap). That missed our marks, but beat predicting no change between like cases. Against 24 measured levels of transition metals placed likewise, HSE06 was 0.18 eV off on average (13% of the gap). That passed our check. Against 9 measured levels in insulators, which are less surely assigned, HSE06 gave a value for 7, and was 0.54 eV off on average (8% of the insulator's calculated gap), mostly too low. That missed our marks, but beat predicting no change between like cases. Against 36 measured valence offsets at insulators, HSE06 was 0.73 eV off on average (36% of their size), mostly too low. That missed our marks, but beat predicting no change between like cases. HSE06's isotropic hyperfine couplings were a median of 22% from 9 measured ones. That missed our marks, but beat predicting no change between like cases."], "members": [{"member": "1.1 Å into the amorphous HfO₂ from interface 2, amorphous HfO₂ over amorphous Al₂O₃ (at Hf18, which was bonded to six O)", "note": "In HSE06 these two charges are never the lowest together. In HSE06 these atoms have left their sites in the clean stack, by up to 3.0 Å: in charge +1, O113. The energies and levels of such a charge include that rearrangement. In HSE06's charge +1 the stack's own anions have bonded to each other (O46–O120), which takes two holes. A level that makes such a bond may be the stack's own, and the search reaches it beside only some defects. In HSE06's charge +1 the atoms that have moved or rebonded reach nearly or right across the cell, so that form may need its own periodic images. A cell of twice the area gave no check of it.", "HSE06": 1.06, "HISS": 1.52, "TASK": 0.42, "r²SCAN": 0.41}, {"member": "2.2 Å into the amorphous HfO₂ from interface 2, amorphous HfO₂ over amorphous Al₂O₃ (at Hf35, which was bonded to six O)", "note": "In HSE06 these two charges are never the lowest together. In HSE06's charge +1 the stack's own anions have bonded to each other (O184–O222), which takes two holes. A level that makes such a bond may be the stack's own, and the search reaches it beside only some defects. A cell of twice the area moves HSE06's energy of charge 0 by +0.16 eV and −1 by +0.17 eV, so the values aren't converged to better than that. In HSE06's charge +1 the atoms that have moved or rebonded reach nearly or right across the cell, so that form may need its own periodic images. A cell of twice the area gave no check of it.", "HSE06": 1.34, "HISS": 1.88, "TASK": 0.72, "r²SCAN": 0.65}, {"member": "5.5 Å into the amorphous HfO₂ from interface 2, amorphous HfO₂ over amorphous Al₂O₃ (at Hf16, which was bonded to six O)", "note": "In HSE06 these two charges are never the lowest together. In HSE06's charge +1 the stack's own anions have bonded to each other (O59–O215), which takes two holes. A level that makes such a bond may be the stack's own, and the search reaches it beside only some defects.", "HSE06": 0.81, "HISS": 1.21, "TASK": 0.03, "r²SCAN": 0.2}], "agreement": {"margin": 0.05, "HISS against HSE06": {"on_each_member's_sign": {"agree": 3, "disagree": 0}, "on_each_pair's_order": {"agree": 3, "disagree": 0}, "mean_difference": 0.467, "mean_absolute_difference_as_percent_of_the_mean_size": 43.6, "mean_absolute_difference_in_changes_between_members_as_percent_of_their_mean_size": 26.4}, "TASK against HSE06": {"on_each_member's_sign": {"agree": 2, "disagree": 0, "too_close_to_tell": 1}, "on_each_pair's_order": {"agree": 3, "disagree": 0}, "mean_difference": -0.68, "mean_absolute_difference_as_percent_of_the_mean_size": 63.6, "mean_absolute_difference_in_changes_between_members_as_percent_of_their_mean_size": 30.2}, "r²SCAN against HSE06": {"on_each_member's_sign": {"agree": 3, "disagree": 0}, "on_each_pair's_order": {"agree": 3, "disagree": 0}, "mean_difference": -0.65, "mean_absolute_difference_as_percent_of_the_mean_size": 60.7, "mean_absolute_difference_in_changes_between_members_as_percent_of_their_mean_size": 15.1}}}, {"quantity": "the formation energy of charge +1, in eV, with atoms exchanged with their elements and the Fermi level at the valence edge of amorphous HfO₂", "methods_and_checks": ["Plane-wave PAW DFT, with waves that fade out about a cutoff of 510 eV and end at 561, the one k-point (¼, ¼, ¼) and 0.01 eV of Gaussian smearing. The meta-GGA r²SCAN and the screened hybrid HSE06 each relaxed all the atoms, at a fixed lattice. Each cell is a periodic stack of 200 to 350 atoms or so, and a charge's images are corrected for in a model of layered dielectrics. Each charge has the lowest form that a search found near that site with the charge kept at the defect. Where a level lies outside the stack's gap, one of its charges is only metastable, and may lie several eV over a form that gives its carrier to the bands. A layer's band edges are calculated apart, in the same functional on a k-mesh, and lined up by the potential at its inner atoms. They are the bulk material's, and lack a thin layer's confinement, though a monolayer's are those of the lone sheet. A crystal's have r²SCAN's shift from spin–orbit coupling, which nothing else has, and a glass's lie in the tails of its bands. Against 10 measured levels of dangling bonds at Si and SiC under SiO₂, HSE06 was 0.58 eV off on average (28% of the gap). That failed our check, as it did no better between like cases than predicting no change. On Si its +1/0 levels were on average 0.31 eV too low (28%), and its 0/−1 levels 0.13 eV too high (12%). On SiC those of a C adatom over a second-layer C, which may not be the measured centre, were 2.01 eV too high (62%). Against 46 measured levels of main-group defects in bulk crystals, placed in the middle of such stacks' channels, HSE06 gave a value for 43, and was 0.13 eV off on average (7% of the gap). That missed our marks, but beat predicting no change between like cases. Against 24 measured levels of transition metals placed likewise, HSE06 was 0.18 eV off on average (13% of the gap). That passed our check. Against 9 measured levels in insulators, which are less surely assigned, HSE06 gave a value for 7, and was 0.54 eV off on average (8% of the insulator's calculated gap), mostly too low. That missed our marks, but beat predicting no change between like cases. Against 36 measured valence offsets at insulators, HSE06 was 0.73 eV off on average (36% of their size), mostly too low. That missed our marks, but beat predicting no change between like cases. HSE06's isotropic hyperfine couplings were a median of 22% from 9 measured ones. That missed our marks, but beat predicting no change between like cases."], "members": [{"member": "1.1 Å into the amorphous HfO₂ from interface 2, amorphous HfO₂ over amorphous Al₂O₃ (at Hf18, which was bonded to six O)", "note": "In HSE06 these atoms have left their sites in the clean stack, by up to 3.0 Å: in charge +1, O113. The energies and levels of such a charge include that rearrangement. In HSE06's charge +1 the stack's own anions have bonded to each other (O46–O120), which takes two holes. A level that makes such a bond may be the stack's own, and the search reaches it beside only some defects. In HSE06's charge +1 the atoms that have moved or rebonded reach nearly or right across the cell, so that form may need its own periodic images. A cell of twice the area gave no check of it.", "HSE06": 2.63, "HISS": 2.3, "r²SCAN": 3.62}, {"member": "2.2 Å into the amorphous HfO₂ from interface 2, amorphous HfO₂ over amorphous Al₂O₃ (at Hf35, which was bonded to six O)", "note": "In HSE06's charge +1 the stack's own anions have bonded to each other (O184–O222), which takes two holes. A level that makes such a bond may be the stack's own, and the search reaches it beside only some defects. A cell of twice the area moves HSE06's energy of charge 0 by +0.16 eV and −1 by +0.17 eV, so the values aren't converged to better than that. In HSE06's charge +1 the atoms that have moved or rebonded reach nearly or right across the cell, so that form may need its own periodic images. A cell of twice the area gave no check of it.", "HSE06": 2.39, "HISS": 2.01, "r²SCAN": 3.44}, {"member": "5.5 Å into the amorphous HfO₂ from interface 2, amorphous HfO₂ over amorphous Al₂O₃ (at Hf16, which was bonded to six O)", "note": "In HSE06's charge +1 the stack's own anions have bonded to each other (O59–O215), which takes two holes. A level that makes such a bond may be the stack's own, and the search reaches it beside only some defects.", "HSE06": 2.96, "HISS": 2.67}], "agreement": {"margin": 0.05, "all methods": {"on_each_member's_sign": {"agree": 3, "disagree": 0}, "on_each_pair's_order": {"agree": 3, "disagree": 0}}, "HISS against HSE06": {"on_each_member's_sign": {"agree": 3, "disagree": 0}, "on_each_pair's_order": {"agree": 3, "disagree": 0}, "mean_difference": -0.333, "mean_absolute_difference_as_percent_of_the_mean_size": 12.5, "mean_absolute_difference_in_changes_between_members_as_percent_of_their_mean_size": 15.8}, "r²SCAN against HSE06": {"on_each_member's_sign": {"agree": 2, "disagree": 0}, "on_each_pair's_order": {"agree": 1, "disagree": 0}, "mean_difference": 1.02, "mean_absolute_difference_as_percent_of_the_mean_size": 40.6, "mean_absolute_difference_in_changes_between_members_as_percent_of_their_mean_size": 25.0}}}, {"quantity": "the formation energy of charge 0, in eV, with atoms exchanged with their elements", "methods_and_checks": ["Plane-wave PAW DFT, with waves that fade out about a cutoff of 510 eV and end at 561, the one k-point (¼, ¼, ¼) and 0.01 eV of Gaussian smearing. The meta-GGA r²SCAN and the screened hybrid HSE06 each relaxed all the atoms, at a fixed lattice. Each cell is a periodic stack of 200 to 350 atoms or so, and a charge's images are corrected for in a model of layered dielectrics. Each charge has the lowest form that a search found near that site with the charge kept at the defect. Where a level lies outside the stack's gap, one of its charges is only metastable, and may lie several eV over a form that gives its carrier to the bands. A layer's band edges are calculated apart, in the same functional on a k-mesh, and lined up by the potential at its inner atoms. They are the bulk material's, and lack a thin layer's confinement, though a monolayer's are those of the lone sheet. A crystal's have r²SCAN's shift from spin–orbit coupling, which nothing else has, and a glass's lie in the tails of its bands. Against 10 measured levels of dangling bonds at Si and SiC under SiO₂, HSE06 was 0.58 eV off on average (28% of the gap). That failed our check, as it did no better between like cases than predicting no change. On Si its +1/0 levels were on average 0.31 eV too low (28%), and its 0/−1 levels 0.13 eV too high (12%). On SiC those of a C adatom over a second-layer C, which may not be the measured centre, were 2.01 eV too high (62%). Against 46 measured levels of main-group defects in bulk crystals, placed in the middle of such stacks' channels, HSE06 gave a value for 43, and was 0.13 eV off on average (7% of the gap). That missed our marks, but beat predicting no change between like cases. Against 24 measured levels of transition metals placed likewise, HSE06 was 0.18 eV off on average (13% of the gap). That passed our check. Against 9 measured levels in insulators, which are less surely assigned, HSE06 gave a value for 7, and was 0.54 eV off on average (8% of the insulator's calculated gap), mostly too low. That missed our marks, but beat predicting no change between like cases. Against 36 measured valence offsets at insulators, HSE06 was 0.73 eV off on average (36% of their size), mostly too low. That missed our marks, but beat predicting no change between like cases. HSE06's isotropic hyperfine couplings were a median of 22% from 9 measured ones. That missed our marks, but beat predicting no change between like cases."], "members": [{"member": "1.1 Å into the amorphous HfO₂ from interface 2, amorphous HfO₂ over amorphous Al₂O₃ (at Hf18, which was bonded to six O)", "note": "In HSE06 these atoms have left their sites in the clean stack, by up to 3.0 Å: in charge +1, O113. The energies and levels of such a charge include that rearrangement. In HSE06's charge +1 the stack's own anions have bonded to each other (O46–O120), which takes two holes. A level that makes such a bond may be the stack's own, and the search reaches it beside only some defects. In HSE06's charge +1 the atoms that have moved or rebonded reach nearly or right across the cell, so that form may need its own periodic images. A cell of twice the area gave no check of it.", "HSE06": 3.82, "HISS": 4.01, "r²SCAN": 3.78}, {"member": "2.2 Å into the amorphous HfO₂ from interface 2, amorphous HfO₂ over amorphous Al₂O₃ (at Hf35, which was bonded to six O)", "note": "In HSE06's charge +1 the stack's own anions have bonded to each other (O184–O222), which takes two holes. A level that makes such a bond may be the stack's own, and the search reaches it beside only some defects. A cell of twice the area moves HSE06's energy of charge 0 by +0.16 eV and −1 by +0.17 eV, so the values aren't converged to better than that. In HSE06's charge +1 the atoms that have moved or rebonded reach nearly or right across the cell, so that form may need its own periodic images. A cell of twice the area gave no check of it.", "HSE06": 4.13, "HISS": 4.2, "r²SCAN": 4.17}, {"member": "5.5 Å into the amorphous HfO₂ from interface 2, amorphous HfO₂ over amorphous Al₂O₃ (at Hf16, which was bonded to six O)", "note": "In HSE06's charge +1 the stack's own anions have bonded to each other (O59–O215), which takes two holes. A level that makes such a bond may be the stack's own, and the search reaches it beside only some defects.", "HSE06": 4.36, "HISS": 4.66, "r²SCAN": 4.22}], "agreement": {"margin": 0.05, "all methods": {"on_each_member's_sign": {"agree": 3, "disagree": 0}, "on_each_pair's_order": {"agree": 2, "disagree": 0, "too_close_to_tell": 1}}, "HISS against HSE06": {"on_each_member's_sign": {"agree": 3, "disagree": 0}, "on_each_pair's_order": {"agree": 3, "disagree": 0}, "mean_difference": 0.187, "mean_absolute_difference_as_percent_of_the_mean_size": 4.5, "mean_absolute_difference_in_changes_between_members_as_percent_of_their_mean_size": 42.6}, "r²SCAN against HSE06": {"on_each_member's_sign": {"agree": 3, "disagree": 0}, "on_each_pair's_order": {"agree": 2, "disagree": 0, "too_close_to_tell": 1}, "mean_difference": -0.0467, "mean_absolute_difference_as_percent_of_the_mean_size": 1.8, "mean_absolute_difference_in_changes_between_members_as_percent_of_their_mean_size": 33.3}}}, {"quantity": "the formation energy of charge −1, in eV, with atoms exchanged with their elements and the Fermi level at the valence edge of amorphous HfO₂", "methods_and_checks": ["Plane-wave PAW DFT, with waves that fade out about a cutoff of 510 eV and end at 561, the one k-point (¼, ¼, ¼) and 0.01 eV of Gaussian smearing. The meta-GGA r²SCAN and the screened hybrid HSE06 each relaxed all the atoms, at a fixed lattice. Each cell is a periodic stack of 200 to 350 atoms or so, and a charge's images are corrected for in a model of layered dielectrics. Each charge has the lowest form that a search found near that site with the charge kept at the defect. Where a level lies outside the stack's gap, one of its charges is only metastable, and may lie several eV over a form that gives its carrier to the bands. A layer's band edges are calculated apart, in the same functional on a k-mesh, and lined up by the potential at its inner atoms. They are the bulk material's, and lack a thin layer's confinement, though a monolayer's are those of the lone sheet. A crystal's have r²SCAN's shift from spin–orbit coupling, which nothing else has, and a glass's lie in the tails of its bands. Against 10 measured levels of dangling bonds at Si and SiC under SiO₂, HSE06 was 0.58 eV off on average (28% of the gap). That failed our check, as it did no better between like cases than predicting no change. On Si its +1/0 levels were on average 0.31 eV too low (28%), and its 0/−1 levels 0.13 eV too high (12%). On SiC those of a C adatom over a second-layer C, which may not be the measured centre, were 2.01 eV too high (62%). Against 46 measured levels of main-group defects in bulk crystals, placed in the middle of such stacks' channels, HSE06 gave a value for 43, and was 0.13 eV off on average (7% of the gap). That missed our marks, but beat predicting no change between like cases. Against 24 measured levels of transition metals placed likewise, HSE06 was 0.18 eV off on average (13% of the gap). That passed our check. Against 9 measured levels in insulators, which are less surely assigned, HSE06 gave a value for 7, and was 0.54 eV off on average (8% of the insulator's calculated gap), mostly too low. That missed our marks, but beat predicting no change between like cases. Against 36 measured valence offsets at insulators, HSE06 was 0.73 eV off on average (36% of their size), mostly too low. That missed our marks, but beat predicting no change between like cases. HSE06's isotropic hyperfine couplings were a median of 22% from 9 measured ones. That missed our marks, but beat predicting no change between like cases."], "members": [{"member": "1.1 Å into the amorphous HfO₂ from interface 2, amorphous HfO₂ over amorphous Al₂O₃ (at Hf18, which was bonded to six O)", "note": "In HSE06 these atoms have left their sites in the clean stack, by up to 3.0 Å: in charge +1, O113. The energies and levels of such a charge include that rearrangement. In HSE06's charge +1 the stack's own anions have bonded to each other (O46–O120), which takes two holes. A level that makes such a bond may be the stack's own, and the search reaches it beside only some defects. In HSE06's charge +1 the atoms that have moved or rebonded reach nearly or right across the cell, so that form may need its own periodic images. A cell of twice the area gave no check of it.", "HSE06": 4.88, "HISS": 5.53, "r²SCAN": 4.19}, {"member": "1.6 Å into the amorphous HfO₂ from interface 2, amorphous HfO₂ over amorphous Al₂O₃ (at Hf38, which was bonded to seven O)", "note": "In HSE06 these atoms have left their sites in the clean stack, by up to 2.6 Å: in charge −1, Al251. The energies and levels of such a charge include that rearrangement. A cell of twice the area moves HSE06's energy of charge −1 by +0.34 eV, so the values aren't converged to better than that.", "HSE06": 4.38, "HISS": 4.99, "r²SCAN": 3.67}, {"member": "2.2 Å into the amorphous HfO₂ from interface 2, amorphous HfO₂ over amorphous Al₂O₃ (at Hf35, which was bonded to six O)", "note": "In HSE06's charge +1 the stack's own anions have bonded to each other (O184–O222), which takes two holes. A level that makes such a bond may be the stack's own, and the search reaches it beside only some defects. A cell of twice the area moves HSE06's energy of charge 0 by +0.16 eV and −1 by +0.17 eV, so the values aren't converged to better than that. In HSE06's charge +1 the atoms that have moved or rebonded reach nearly or right across the cell, so that form may need its own periodic images. A cell of twice the area gave no check of it.", "HSE06": 5.48, "HISS": 6.08, "r²SCAN": 4.82}, {"member": "5.5 Å into the amorphous HfO₂ from interface 2, amorphous HfO₂ over amorphous Al₂O₃ (at Hf16, which was bonded to six O)", "note": "In HSE06's charge +1 the stack's own anions have bonded to each other (O59–O215), which takes two holes. A level that makes such a bond may be the stack's own, and the search reaches it beside only some defects.", "HSE06": 5.18, "HISS": 5.88, "r²SCAN": 4.41}], "agreement": {"margin": 0.05, "all methods": {"on_each_member's_sign": {"agree": 4, "disagree": 0}, "on_each_pair's_order": {"agree": 6, "disagree": 0}}, "HISS against HSE06": {"on_each_member's_sign": {"agree": 4, "disagree": 0}, "on_each_pair's_order": {"agree": 6, "disagree": 0}, "mean_difference": 0.64, "mean_absolute_difference_as_percent_of_the_mean_size": 12.9, "mean_absolute_difference_in_changes_between_members_as_percent_of_their_mean_size": 9.4}, "r²SCAN against HSE06": {"on_each_member's_sign": {"agree": 4, "disagree": 0}, "on_each_pair's_order": {"agree": 6, "disagree": 0}, "mean_difference": -0.707, "mean_absolute_difference_as_percent_of_the_mean_size": 14.2, "mean_absolute_difference_in_changes_between_members_as_percent_of_their_mean_size": 9.7}}}]}